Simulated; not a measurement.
{"formula": "TlEuS2", "space_group": "R-3m", "property": "Mössbauer parameters", "of": {"nucleus": "151Eu"}, "method": {"name": "r²SCAN+rVV10", "program": "dft", "known_error": "In our tests its isomer shifts missed 26 measured ones by 1.3 mm/s on average, of a range of 14."}, "notes": ["The parameters are for atoms at rest. Velocities are for the γ ray of 21.54 keV. The coupling is eQVzz, for the ground level's tabulated quadrupole moment Q of +903 mb (Stone, IAEA, INDC(NDS)-0833, 2021).", "The isomer shift is against EuF₃, from the density at the nucleus by a straight line that is fitted to the measured shifts of 26 sites. It spreads the shifts of Eu(II) about half as widely again as they are measured. For Eu(III) it has held only in oxides and a fluoride. Beside Cl and Br, r²SCAN left that ion partly divalent, and its shift 4 mm/s too low. We haven't compared this nucleus's calculated couplings with measured ones.", "Spin–orbit coupling is left out, which can move the gradients at and beside Tl and Eu. In our tests it moved some heavy elements' by next to nothing, and Bi's in Bi₂Se₃ by over half.", "The gradients are those of the magnetic state, whose order, uneven filling of the orbitals or slight distortion can give a site a gradient or an asymmetry that the structure's symmetry forbids.", "In a metal, Eu that is really trivalent or of intermediate valence can come out too nearly divalent, with a shift that is several mm/s too low.", "The remaining notes are on the crystal's structure and ground state.", "r²SCAN can make the volume of a compound of divalent Eu 5% too small. It also binds trivalent Eu too weakly, by about 0.6 eV for each Eu atom beyond its usual error, in our test against measurement."], "caution": "The crystal's structure or ground state is in some doubt; see the notes after the results.", "structure": {"cell": {"a": 4.145, "c": 21.399}, "sites": [["Tl", "3a", 0, 0, 0], ["Eu", "3b", 0, 0, 0.5], ["S", "6c", 0, 0, 0.2362]], "relaxed_in": "r²SCAN+rVV10", "starting_structure": "a calculated one from the Materials Project"}, "values": {"sites": {"Eu": {"isomer_shift_mm_per_s": -3.1, "quadrupole_coupling_mm_per_s": null}}}, "ground_state": {"method": "r²SCAN+rVV10", "program": "dft", "energy_above_hull_meV_per_atom": 34, "magnetic_order": "antiferromagnetic"}, "notes_on_the_results": {"notes": ["At Eu the calculation gives a quadrupole coupling eQVzz of +6.47 mm/s, from Vzz = +5.15 along c and η = 0, with Vzz in 10²¹ V/m².", "No quadrupole coupling is given as a value, since the f shell isn't half full, and this calculation can't be relied on for which of its orbitals are filled.", "No hyperfine field is given, since in our tests at Eu and Gd its contact part was 3 to 8 times the whole measured field.", "The remaining notes are on the crystal's structure and ground state.", "Its Eu has a moment of about 6 μB, which marks it as trivalent, or nearly so. The real trivalent ion has no moment in its ground state, since its orbital moment, which is left out here, cancels its spin. r²SCAN+rVV10 also puts its one empty majority-spin 4f level at or just above the Fermi level, which closes any real gap or makes it far too narrow.", "r²SCAN puts europium's filled 4f states too high, which often closes a gap. In that functional the crystal's electrons nearly fill whole bands, so the real one may well be a semiconductor.", "r²SCAN+rVV10 can choose the wrong magnetic order in a metal."]}, "run_times": {"this_property": ["r²SCAN+rVV10 single point with electric field gradients, 2 runs (8 atoms, spin-polarised): 29 s (1,024 k-points) and 39 s (2,000 k-points) on 16 vCPUs (AMD EPYC)."]}}